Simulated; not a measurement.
{"formula": "Fe2SnI8", "space_group": "C2/m", "property": "band gap", "method": {"name": "HSE06, without phonons or spin–orbit coupling, but for the values that name the coupling", "program": "dft", "known_error": "In our tests on 44 magnetic insulators of 3d metals, HSE06 missed the measured gap, mostly an edge of absorption, by 0.7 eV on average, and was usually too wide."}, "notes": ["HSE06's band edges were sought on its k-mesh, at points where the ground state's bands lie at or near their edges, and where its own levels pointed to a narrower gap. So a place that symmetry doesn't fix is usually taken from those bands, and is only rough.", "That is with the moments along c, and is only an estimate, since a magnet's band edges may be other states in the two methods.", "Coordinates of k are in the reciprocal axes of the conventional cell.", "The remaining notes are on the crystal's structure and ground state.", "r²SCAN+U+rVV10 can choose the wrong magnetic order, or give one to a crystal that really has none."], "values": {"band_gap_eV": 1.63, "gap_type": "direct", "valence_top_at": "near k = (0.73, 0.01, −0.1)", "conduction_bottom_at": "near k = (0.73, 0.01, −0.1)", "least_direct_gap_eV": 1.63, "band_gap_with_spin_orbit_eV": 1.57, "sizes_of_the_largest_moments_within_atomic_spheres_μB": {"Fe": 3.85, "I": 0.15}}, "structure": {"cell": {"a": 14.996, "b": 8.537, "c": 7.058, "beta": 94.57}, "sites": [["Fe", "4i", 0.1782, 0, 0.6246], ["Sn", "2a", 0, 0, 0], ["I", "4i", 0.1799, 0, 0.2609], ["I", "4i", 0.3387, 0, 0.7569], ["I", "8j", 0.0912, 0.2398, 0.7398]], "relaxed_in": "r²SCAN+U+rVV10 (U = 2.5 eV on Fe)", "starting_structure": "a calculated one, made by putting other elements into a structure from the Materials Project or the Crystallography Open Database and relaxing it with the learned potential PET-OMat"}, "ground_state": {"method": "r²SCAN+U+rVV10", "program": "dft", "energy_above_hull_meV_per_atom": 116, "band_gap_eV": 1.06, "band_gap_with_spin_orbit_eV": 1.01, "magnetic_order": "antiferromagnetic"}, "notes_on_the_results": {"notes": ["The conduction bands are as low at the zone-boundary point k = (1, 0, 0), to within 0.01 eV.", "The gap with spin–orbit coupling is HSE06's, less the 0.06 eV that the coupling takes from the gap in r²SCAN+U+rVV10 on this structure."]}, "run_times": {"this_property": ["HSE06 single point with band energies (11 atoms, 18 k-points, bands at 6 k-points, spin-polarised): 2.4 min on 16 vCPUs (Intel Xeon)."]}}